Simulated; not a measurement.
{"formula": "SnO2", "space_group": "P4_2/mnm", "property": "point defect", "of": {"defect": "interstitial Co"}, "method": {"name": "r²SCAN supercell at one k-point, searched from several starting structures in PBEsol, corrected for its size, and set against HSE06's band edges", "program": "VASP 6.6.1, with our DFT code for the band edges and the permittivity, and pydefect 0.10.1 for the correction", "known_error": "Twenty-nine levels of Ti to Cu, nearly all in tetrahedral semiconductors, were 0.2 eV from measured ones on average, but both in gaps of over 3.5 eV were 0.8 too high; formation energies were 0.5 eV off for Schottky and Frenkel pairs, nearly all in halides, and a like calculation of neutral oxygen vacancies was 0.8 eV off."}, "notes": ["Charges from +4 to +1 were calculated, in a supercell of 72 atoms whose images lie 9.5 Å apart. There, at one mean-value k-point, away from Γ, VASP relaxed 22 defect structures with PBEsol, and then, with r²SCAN, the best at each charge that the defect held. A relaxation stops, often at its first step in the second functional, once it is predicted to gain under 4 meV more in the first or 8 meV in the second, and that gain is counted. One that runs out of steps may have up to 50 meV left. The size correction (after Kumagai and Oba) uses a static permittivity of 9.6 to 11.9 by axis.", "The remaining notes are on the crystal's structure and ground state.", "The gap of an oxide of Zn, Cd, In or tetravalent Sn in r²SCAN is often half the real one."], "caution": "Some of these results are doubtful; see the notes after them.", "values": {"host_band_gap_eV": 2.84, "stable_charges": [3, 2, 1], "further_charges_may_be_stable": true, "transition_levels": [{"charges": "+3/+2", "above_valence_band_eV": 1.61, "below_conduction_band_eV": 1.23}, {"charges": "+2/+1", "above_valence_band_eV": null, "below_conduction_band_eV": null}], "formation_energy_with_fermi_level_at_valence_band_top_eV": {"+4": -4.37, "+3": -4.56, "+2": -2.95, "+1": null}, "formation_energy_with_fermi_level_in_mid_gap_eV": -0.3, "growth_for_these_energies": {"favours_the_defect": "most", "chemical_potentials_from_elements_at_0_K_eV": {"Co": 0.0}, "in_equilibrium_with": ["elemental Co"]}}, "structure": {"cell": {"a": 4.76, "c": 3.201}, "sites": [["Sn", "2a", 0, 0, 0], ["O", "4f", 0.3059, 0.3059, 0]], "relaxed_in": "r²SCAN", "starting_structure": "a measured one from the Crystallography Open Database"}, "ground_state": {"method": "r²SCAN", "program": "our DFT code", "energy_above_hull_meV_per_atom": 0, "magnetic_order": "none"}, "notes_on_the_results": {"notes": ["Aligned by the mean electrostatic potential, HSE06's valence-band top lies 0.90 eV below r²SCAN's, and its conduction-band bottom 0.15 eV above r²SCAN's, whose gap is 1.80 eV with the supercell's settings. These values leave out spin–orbit coupling, which hardly changes the ground state's gap. Unless it is said below, a deep level stays put while those edges move, so its depth changes by that edge's shift.", "With r²SCAN, VASP also ran the states that are stable or nearly so in a larger supercell, of 144 atoms whose images lie 13.5 Å apart, but at a charge of +4, a carrier that was held in the first cell didn't stay localised there. So they all keep the first cell's energies, of which that state's is less sure than usual.", "The level (+2/+1) isn't given: a further electron may well be held like the one before it, but this method can't show how deeply. It isn't known whether the defect can turn negative.", "At a charge of +3, it has 6 O at 1.85 to 1.98 Å. At a charge of +2, with three unpaired electrons and 87% of the atoms' spin on one Co, it has 6 O at 1.91 to 2.17 Å.", "Where Co has a partly filled d or f shell, its levels are less sure, since r²SCAN misplaces such a shell. The spin isn't settled, since with one unpaired electron the charge of +2 lies only about 0.09 eV higher than with three.", "These further numbers aren't settled. By r²SCAN's own states, at +4, +3, +2 and +1, (+2/+1) lies 0.06 eV inside the conduction band.", "Whether a charge more negative than +1 is stable isn't known, since that turns on an energy that this method can't give.", "These numbers aren't settled, and are only for information. With the Fermi level at the valence-band top, the formation energy came out at −0.21 eV or less at a charge of +1 and 2.61 eV or less at 0. A bound isn't a run's energy, but that of the next charge with a weakly bound carrier added.", "With the Fermi level less than 1.52 eV above the valence-band top its energy is below zero, so it would form until it had pushed the Fermi level back.", "The size correction reaches 3.3 eV, so the energy at a charge of +4 and +3 is less sure. Only its likeliest places were calculated, so a lower one may have been missed. Only the nearest neighbours are listed, so longer bonds may be left out. HSE06 often makes so wide a gap too narrow, by a few tenths of an eV or, in the widest, by over 2 eV, so levels may lie further from one edge or both than is given, and one just inside the true gap may be missed. The edges' error also passes into the formation energies of charged states, and of those with a shallow or localised carrier.", "This defect has no settled list of stable charges in HSE06 or DD-RSH-CAM, so the functionals aren't compared on those, or on whether it has donor or acceptor levels. The one level that can be compared is (+3/+2): r²SCAN, HSE06 and DD-RSH-CAM put it 57%, 34% and 16% of the way up their gaps, and differ by 41% of the gap. Levels that aren't settled in r²SCAN, HSE06 or DD-RSH-CAM are left out of this comparison, and the functionals may differ more on those. These results aren't independent: each hybrid starts from r²SCAN's structures and spins and tries no other charge, and r²SCAN takes HSE06's band edges.", "Across a series of dopants between the atoms in this crystal, r²SCAN and HSE06 agree on the trend of the levels that both give as values. Among 9 dopants, 13 pairs of those levels have the same charges and lie at least 5% of the gap apart in some functional, and both put 13 of these pairs in the same order. That leaves out any level that one of them doesn't settle, on which they may agree less. On whether a dopant can turn positive, negative, both or neither anywhere in the gap, they agree for 8 of the 8 whose stable charges both give. DD-RSH-CAM has too few of those levels to be compared."]}, "run_times": {"this_property": ["Our DFT code, r²SCAN single point (6 atoms, 175 k-points): 2 s on 4 vCPUs (AMD EPYC).", "Our DFT code, HSE06 single point (6 atoms, 175 k-points): 9 s on 16 vCPUs (AMD EPYC).", "Our DFT code, r²SCAN single point with band energies (6 atoms, 250 k-points, bands at 4 k-points): 5 s on 4 vCPUs (AMD EPYC).", "Our DFT code, r²SCAN DFPT Γ-point phonons, permittivity and Born charges with their ground state (6 atoms, 192 k-points, further k-points of its own for the field's response): 4 s on one H100 GPU.", "pydefect, finite-size charge corrections, 32 runs: 2 to 3 s each on 4 vCPUs (AMD EPYC), summing to 74 s.", "Its runs, timed or not, include those on the perfect crystal, and any on an element, but not those behind its hull of competing phases."]}}